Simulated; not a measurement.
{"formula": "AgInCr4Te8", "space_group": "F-43m", "property": "electric field gradients and quadrupole couplings", "method": {"name": "r²SCAN+rVV10", "program": "dft", "known_error": "In our tests on 74 crystals, none a known magnet or with a U, 83 quadrupole couplings lay typically 10% from the measured ones, but small ones can be far off, and in four salts with nearly degenerate d orbitals Fe's Mössbauer splittings were mostly 1.6 to 3 times too large."}, "notes": ["The gradients are for atoms at rest. Vzz is the tensor's principal value of largest size. A coupling is the size of eQVzz/h, for the isotope's tabulated quadrupole moment Q (Stone, IAEA, INDC(NDS)-0833, 2021). A site's number counts its element's sites in the structure's order.", "Spin–orbit coupling is left out, which can move the gradients at and beside In and Te. In our tests it moved some heavy elements' by next to nothing, and Bi's in Bi₂Se₃ by over half.", "The gradients are those of the magnetic state, whose order, uneven filling of the orbitals or slight distortion can give a site a gradient or an asymmetry that the structure's symmetry forbids. Where it makes a site's atoms differ, the largest is given. An NQR line leaves out the hyperfine field of that order, which would split it.", "The remaining notes are on the crystal's structure and ground state.", "r²SCAN+rVV10 can give a metal moments that are too large, or that the real one lacks, and can choose the wrong order."], "caution": "Some of these results are doubtful; see the notes after them.", "values": {"sites": {"Ag": {"Vzz_1e21_V_per_m2": 0.0}, "In": {"Vzz_1e21_V_per_m2": 0.0}, "Cr": {"Vzz_1e21_V_per_m2": -1.19, "asymmetry": 0.0, "Vzz_axis": "along ⟨111⟩", "isotope": "53Cr", "quadrupole_coupling_size_MHz": 4.31, "highest_NQR_line_MHz": 2.16}, "Te1": {"Vzz_1e21_V_per_m2": 24.7, "asymmetry": 0.0}, "Te2": {"Vzz_1e21_V_per_m2": 3.62, "asymmetry": 0.0}}}, "structure": {"cell": {"a": 11.57}, "sites": [["Ag", "4a", 0, 0, 0], ["In", "4c", 0.25, 0.25, 0.25], ["Cr", "16e", 0.6288, 0.6288, 0.6288], ["Te", "16e", 0.389, 0.389, 0.389], ["Te", "16e", 0.8628, 0.8628, 0.8628]], "relaxed_in": "r²SCAN+rVV10", "starting_structure": "a calculated one, made by putting other elements into a structure from the Materials Project or the Crystallography Open Database and relaxing it with the learned potential PET-OMat"}, "ground_state": {"method": "r²SCAN+rVV10", "program": "dft", "energy_above_hull_meV_per_atom": 0, "magnetic_order": "ferromagnetic"}, "notes_on_the_results": {"notes": ["Among the atoms of Cr, Vzz lies along 4 different directions.", "By Löwdin's projections, Cr's d orbitals hold 4.83 electrons, and dxy + dx²−y² − (dxz + dyz)/2 − dz² is −0.03, with z along the axis of Vzz. These counts move charge from anions to cations, so they compare only between sites with like neighbours, and to about 0.03 electron. A positive imbalance makes Vzz more positive, but uneven p orbitals, which aren't counted, often outweigh it.", "At Te1 and Te2, a coarser mesh of k-points may change the gradient by up to a quarter, or by 0.04 × 10²¹ V/m² where it is small.", "The remaining notes are on the crystal's structure and ground state.", "The ground state's bands, in r²SCAN+rVV10, touch or overlap only slightly, and that functional can close a real gap."]}, "run_times": {"this_property": ["r²SCAN+rVV10 single point with electric field gradients, 2 runs (14 atoms, spin-polarised): 38 s (6×6×6 k-mesh) and 60 s (8×8×8 k-mesh) on 16 vCPUs (AMD EPYC).", "r²SCAN+rVV10 single point (14 atoms, 6×6×6 k-mesh, spin-polarised): 46 s on 16 vCPUs (AMD EPYC).", "Together these used 38 vCPU-minutes."]}}